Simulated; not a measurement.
{"fragment": "Al(N(CH3)2)2Cp", "formula": "AlC9H17N2", "abbreviations": {"Cp": "cyclopentadienyl, C5H5"}, "face": "η₂-CuAl(001)", "about": "Part of a network of reactions for the thermal atomic layer deposition of CuAl on itself. The slab was cut from the crystal at rev-vdW-DF2's lattice (a = 12.064, b = 4.085, c = 6.914 Å), and is 11.3 Å thick, with its lowest 70% of atoms held and Al and Cu outermost. That cell is monoclinic, with β = 124.9°. In rev-vdW-DF2 it had the lowest surface energy of 43 endings of 6 low-index faces that aren't polar, each in its smallest cell, at chemical potentials midway between those of the film's equilibria with its two neighbouring solids. In rev-vdW-DF2's tests of this slab with Cl, CO and an adatom, a finer k-mesh than the energies' moved an energy of adsorption by up to 0.02 eV (1.6%), a wider cell (where the site was the same) by 0.01 eV (1.1%), and more held layers by 0.05 eV (3.6%), where the percentages are of those energies' mean size. The film is taken to be this form of the crystal, though it may grow in another, or be amorphous.", "method": "Plane-wave PAW DFT. rev-vdW-DF2 made the structures and vibrations, from starts that learned potentials proposed, and r²SCAN+rVV10, optB88-vdW and RPBE are single points on those structures. optB88-vdW is close kin to rev-vdW-DF2, so their agreement shows little, and RPBE has no dispersion, so it binds large fragments too weakly. A star marks what is adsorbed. Each fragment is alone in its cell on a clean face, where a film that grows is crowded and rough. Energies are electronic, with no zero-point energy unless they say so. The slab is Al72Cu66, with its lowest 96 atoms held, in a cell of 1.48 nm² by 30 Å, with a dipole correction. Its k-mesh is 2×2 shifted for structures and 3×3 shifted for energies, which are extrapolated from a Gaussian smearing of 0.2 eV. Each energy had a search for lower electronic states. rev-vdW-DF2's also tested for a magnet, and the other methods have spin only where it found one. Free molecules and solids were relaxed in rev-vdW-DF2 too, in cells and meshes of their own, and each method has one cutoff for them and the slab. Atoms count as bonded within 1.22 times the sum of their covalent radii plus 0.1 Å, and hollows of different stacking aren't told apart. Wavenumbers are with the slab held still, so by the reduced mass the stretch of a bond to one of its atoms is too low, by up to about half where that atom is much the lighter.", "search": "The learned potential PET-MAD relaxed 112 starts, which were made by docking it at random sites. It then tried 96 changes to the lowest. Another learned potential relaxed 144 more starts. DFT relaxed 5 of the proposed structures. Its state came from none of those searches' starts, but from a second search or a saddle's descent.", "known_errors": ["Against 9 binding energies of H, O and small molecules on Ru, Rh and Ir, derived from measurements, the mean absolute error was 0.33 eV (29% of the mean size) in rev-vdW-DF2, 0.49 (43%) in r²SCAN+rVV10, 0.33 (29%) in optB88-vdW and 0.29 (25%) in RPBE. In rev-vdW-DF2, all of them were too strong. RPBE's error is mostly that of NH₃ and two alkanes, which it binds too weakly or not at all. In rev-vdW-DF2, 7 differences between them of over 0.2 eV (0.61 on average) were 25% off, and 100% had the right sign. So rev-vdW-DF2 missed our pass mark (0.2 eV and 25%, with differences under 50% off and 85% right in sign). Trends between faces are barely tested. No measured case had a halogen, a precursor or a large ligand, or was on Mo or a compound.", "In all 26 whole reactions that were checked against tabulated enthalpies (of metal halides, carbonyls and RuO₄), all four methods put the way from the gaseous precursor to the film too far uphill, by a mean 1.6 to 1.9 eV a molecule (47% to 57% of the mean size). Their spread doesn't show this error, and how it's shared among the steps is unknown.", "A random 75 early fragments were searched again, about three times as hard and from another seed. In rev-vdW-DF2 that found a state over 0.1 eV lower (3% of a mean formation energy) in 6 of them, by at most 0.8 eV. The larger ones among them had had about 50 to 65 starts on PET-MAD, where later ones have 112."], "first_starts_that_became_something_else_on_PET-MAD": {"Al(N(CH3)2)2* + (Cp)*": 2, "Al([CH]1[CH][CH]2[CH][CH]12)(N(CH3)2)2*": 1}, "adsorption_energy_eV": {"reaction": "Al(N(CH3)2)2Cp(g) → Al(N(CH3)2)2(Cp)*", "rev-vdW-DF2": -3.23, "r²SCAN+rVV10": -3.35, "optB88-vdW": -3.39, "RPBE": -1.01, "range": "2.38 eV, 87% of their mean size (0.16 eV without RPBE)", "signs": "agree"}, "formation_energy_eV": {"reaction": "Al(solid) + 9 CH4(g) + 2 NH3(g) → Al(N(CH3)2)2(Cp)* + 12.5 H2(g)", "rev-vdW-DF2": 6.0, "r²SCAN+rVV10": 7.09, "optB88-vdW": 5.52, "RPBE": 9.96, "range": "4.44 eV, 62% of their mean size (1.57 eV without RPBE)", "signs": "agree"}, "desorption": {"about": "Whole, by detailed balance with an ideal gas, assuming that every collision sticks with no barrier, on 15 sites a nm². It may react sooner. The adsorbate's atoms vibrate harmonically on a rigid slab, with imaginary modes and those under 50 cm⁻¹ raised to that, which understates the entropy of what is loosely bound.", "°C": [200, 300, 400], "rev-vdW-DF2_zero_point_change_on_adsorbing_eV": 0.03, "free_energy_of_adsorption_at_10_Pa_eV": {"rev-vdW-DF2": [-1.45, -1.08, -0.72], "r²SCAN+rVV10": [-1.58, -1.21, -0.85], "optB88-vdW": [-1.62, -1.25, -0.89]}, "log10_rate_constant_per_s": {"rev-vdW-DF2": [-11.7, -5.8, -1.7], "r²SCAN+rVV10": [-13.1, -6.9, -2.6], "optB88-vdW": [-13.5, -7.3, -2.9], "range": [1.8, 1.5, 1.2]}, "unbound_at_this_structure_or_too_weakly_bound_for_a_rate_in": ["RPBE"]}, "in_rev-vdW-DF2": {"bonded": "Al to 2 Al and 1 Cu; N to 1 Al (×2); C to 1 Al (×4)", "bonds_to_the_slab_Å": {"Al1–Cu(s)": [2.38], "Al1–Al(s)": [2.82, 2.83], "N6–Al(s)": [2.06], "N15–Al(s)": [2.06], "C22–Al(s)": [2.1], "C24–Al(s)": [2.51], "C26–Al(s)": [2.5], "C28–Al(s)": [2.1]}, "own_bonds_Å": {"Al1–N6": 1.99, "C2–N6": 1.48, "N6–C7": 1.49, "Al1–N15": 1.99, "C11–N15": 1.48, "N15–C16": 1.49, "Al1–C20": 2.01, "C20–C22": 1.58, "C22–C24": 1.49, "C24–C26": 1.38, "C20–C28": 1.58, "C26–C28": 1.49}, "bader_charge_e": -1.66, "bader_charges_e": {"Al1": 2.21, "C2": 0.31, "N6": -1.49, "C7": 0.28, "C11": 0.31, "N15": -1.49, "C16": 0.28, "C20": -0.62, "C22": -0.54, "C24": -0.2, "C26": -0.2, "C28": -0.54}, "work_function_eV": {"clean": 4.1, "with_it": 3.34}, "d_band_centre_of_the_bonded_atoms_when_clean_eV": -3.42, "largest_move_of_a_slab_atom_Å": 0.36, "wavenumbers_cm-1": "85 101 107 133 152 158 167 187 202 213 215 228 235 242 249 257 268 289 317 340 359 371 414 429 439 512 522 563 597 693 743 747 814 842 882 885 888 926 961 972 1000 1012 1015 1060 1068 1075 1079 1083 1089 1134 1137 1145 1194 1197 1208 1220 1298 1380 1385 1397 1408 1413 1420 1425 1431 1434 1442 1445 1451 1468 2808 2887 2891 2898 2899 2936 2942 2944 2947 2950 2953 3001 3021 3035 3037 3058 3076", "poses_and_their_eV_above_it_on_the_structures_mesh": [["Al to 2 Al and 1 Cu; N to 1 Al (×2); C to 1 Al (×4)", 0.0], ["Al to 2 Al and 1 Cu; N to 1 Al (×2)", 0.22], ["Al to 2 Al and 1 Cu; N to 1 Al (×2)", 0.26]], "structure_Å": "Al1 0.00 0.00 1.97; C2 2.84 -0.78 2.73; H3 2.75 -0.44 3.77; H4 3.57 -1.61 2.69; H5 3.26 0.03 2.12; N6 1.54 -1.23 2.19; C7 1.16 -2.43 2.99; H8 1.95 -3.19 2.93; H9 0.23 -2.87 2.61; H10 1.01 -2.15 4.05; C11 1.79 2.33 2.72; H12 2.61 1.93 2.11; H13 1.92 2.00 3.77; H14 1.88 3.43 2.69; N15 0.48 1.92 2.19; C16 -0.55 2.63 2.99; H17 -0.37 3.72 2.94; H18 -0.50 2.32 4.05; H19 -1.55 2.44 2.61; C20 -1.78 -0.60 2.70; H21 -1.80 -0.60 3.81; C22 -2.99 0.29 2.22; H23 -3.18 1.15 2.89; C24 -4.12 -0.66 2.24; H25 -5.17 -0.36 2.35; C26 -3.68 -1.97 2.24; H27 -4.33 -2.84 2.35; C28 -2.20 -2.04 2.22; H29 -1.84 -2.84 2.89; Al(s) 1.46 -1.62 0.17; Al(s) 0.17 2.18 0.17; Cu(s) -0.57 -0.19 -0.34; Al(s) -2.65 1.11 0.31; Al(s) -4.81 -1.62 0.03; Al(s) -1.44 -2.48 0.31"}, "notes_on_the_results": {"doubts": ["It has a ring that lies on the slab, and holds its Al by only one carbon, so it's well on the way to splitting."]}, "run_times": ["a search for a fragment's poses with the learned potential PET-MAD (167 atoms): 2,304 s on 16 vCPUs (AMD EPYC).", "relaxations with a learned potential, and not DFT (167 atoms): 50 s on one shared H100.", "rev-vdW-DF2 relaxation of a slab, 6 runs (138 to 167 atoms): 83 to 1,159 s each on 16 vCPUs (AMD EPYC, Intel Xeon).", "rev-vdW-DF2 single point on a slab, with a search for lower electronic states, 2 runs (138 atoms): 58 to 892 s each on 16 vCPUs (AMD EPYC, Intel Xeon).", "r²SCAN+rVV10 single point on a slab, with a search for lower electronic states, 2 runs (138 to 167 atoms): 311 to 825 s each on 16 vCPUs (AMD EPYC, Intel Xeon).", "optB88-vdW single point on a slab, with a search for lower electronic states, 2 runs (138 to 167 atoms): 122 to 238 s each on 16 vCPUs (AMD EPYC, Intel Xeon).", "RPBE single point on a slab, with a search for lower electronic states, 2 runs (138 to 167 atoms): 166 to 233 s each on 16 vCPUs (Intel Xeon).", "a run of the DFT code that needed more memory (167 atoms): 964 s on 16 vCPUs (AMD EPYC).", "rev-vdW-DF2 single point on a slab, with a search for lower electronic states (167 atoms): 359 s on 32 vCPUs (AMD EPYC).", "rev-vdW-DF2 force constants of an adsorbate by finite differences in the DFT code, 5 runs (167 atoms): 1,438 to 4,156 s each on 16 vCPUs (AMD EPYC, Intel Xeon)."]}